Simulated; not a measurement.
{"formula": "Sc6Pt5Zn", "space_group": "Immm", "property": "plasma frequency and Fermi velocity", "method": {"name": "r²SCAN", "program": "The DFT code and BoltzTraP2 26.3.1", "known_error": "In our tests on 28 metals, its plasma frequencies missed the measured ones by 13% in the median and were mostly too high, most of all in the magnets Fe and FeSn, at 1.7 and 2.6 times the measured."}, "notes": ["BoltzTraP2 interpolated the bands from 1173 irreducible k-points. The sums over the Fermi surface are at 300 K, without spin–orbit coupling. The plasma frequency is Drude's, unscreened. All electrons are taken to have one mean free path λ, which isn't calculated. Correlations that make electrons heavier are left out."], "values": {"plasma_frequency_eV": 4.5, "rms_fermi_velocity_1e5_m_per_s": 4.93, "resistivity_times_mean_free_path_1e-16_ohm_m2": 12.8, "lowest_plasma_frequency_eV": 3.66, "highest_plasma_frequency_eV": 4.87, "resistivity_times_mean_free_path_along_best_axis_1e-16_ohm_m2": 10.9, "resistivity_times_mean_free_path_along_worst_axis_1e-16_ohm_m2": 18.3}, "structure": {"cell": {"a": 4.627, "b": 6.591, "c": 14.019}, "sites": [["Sc", "4g", 0, 0.2432, 0], ["Sc", "8l", 0, 0.2535, 0.3323], ["Pt", "2b", 0, 0.5, 0.5], ["Pt", "4i", 0, 0, 0.1753], ["Pt", "4j", 0.5, 0, 0.3445], ["Zn", "2c", 0.5, 0.5, 0]], "relaxed_in": "r²SCAN", "starting_structure": "a calculated one from the Alexandria database"}, "ground_state": {"method": "r²SCAN", "program": "dft", "energy_above_hull_meV_per_atom": 6, "magnetic_order": "none"}, "notes_on_the_results": {"notes": ["The plasma frequency is 4.87 eV along b, 4.86 along a and 3.66 along c, with a root mean square of 4.50. On their own k-mesh, these sums have 0.57 states per eV and atom at the Fermi level.", "The resistivity times λ is 10.9 × 10⁻¹⁶ Ω m² along b, 11.3 along a and 18.3 along c, with a harmonic mean of 12.8."]}, "run_times": {"this_property": ["r²SCAN single point with band energies, 8 runs (12 atoms, 192 k-points): from 9 s (bands at 66 k-points) to 24 s (bands at 438 k-points) on 16 vCPUs (AMD EPYC), summing to 2.5 min.", "BoltzTraP2, band interpolation and Boltzmann transport, 4 runs (12 atoms): from 5 s (7 bands, 66 irreducible k-points) to 8 s (8 bands, 1,173 irreducible k-points) on 4 vCPUs (AMD EPYC), summing to 27 s.", "Together these used 42 vCPU-minutes."]}}